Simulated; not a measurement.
{"series": "H that takes the H off one passivated site (at H110, a dangling bond on In, backed by two P and one O) in a stack of HfO₂ on In-terminated InP(001), by that H", "what_changes": "that H", "about": "These values are gathered from the members' own records, and the series may have further members that aren't given here. A pair of members is compared in the methods that have both. The methods disagree on it if two put it in opposite orders, each by more than any stated margin, and it's otherwise too close to tell if one is within that margin. Signs are counted likewise. A percentage is null where the mean size is within the margin. Agreement between methods doesn't show that they're right.", "quantities": [{"quantity": "the barrier from the start, in eV", "methods_and_checks": ["Plane-wave PAW DFT, with waves that fade out about a cutoff of 510 eV and end at 561, the one k-point (¼, ¼, ¼) and 0.01 eV of Gaussian smearing. A learned potential proposed each route, and r²SCAN and HSE06 each relaxed its ends and its elastic band, unless a member's note says otherwise. The other hybrids are single points on HSE06's path, and the other functionals on r²SCAN's. Each member has its own lowest route, so the partner atoms can differ, as well as what the series changes. A route has a start and an end. Each is this route's own local minimum, with the reactants or the products side by side, and their lowest form can lie well under it. A site alone was relaxed once from the clean stack's structure, with no search for lower forms. Against 10 measured activation energies of H₂'s reaction with dangling bonds and of the H's loss, with zero-point terms, HSE06 was 0.35 eV off on average (16% of their size). That missed our marks, but beat predicting no change between like cases. The others' mean misses were: HISS 0.36 eV (17%), r²SCAN 0.39 eV (18%). At the Si and Ge of a channel, its barriers counted from H₂ in the gas were on average 0.33 eV too low (21%), and its energies to free an H atom 0.48 eV too high (18%). Some of the measured barriers count from H₂ dissolved in the oxide, which could move that first error by 0.1 eV (6%) either way. Those are all in Si, SiGe, SiC or SiO₂, and no other material's, passivant's or step's energy was checked. For HfO₂ on In-terminated InP(001), the HSE06 barrier for holes from InP into amorphous HfO₂, as a mean over its interfaces, is 0.15 eV (8%) under one laboratory's measurement. For HfO₂ on In-terminated InP(001), the HSE06 barrier for electrons from the valence edge of InP into amorphous HfO₂, as a mean over its interfaces, is 0.01 eV (0%) over one laboratory's measurement. "], "members": [{"member": "H in a bond of the channel, with the charge +1", "note": "The step is In–H + H in a bond of the channel → bare In + H₂, in a cell of charge +1. In HSE06 and r²SCAN H223 starts on P11 alone, and not midway in a bond. In r²SCAN another route's start, with the reactants placed otherwise, lies 0.17 eV under this one's, so the barrier from there is that much higher. In r²SCAN another route's end, with the products placed otherwise, lies 0.50 eV under this one's, so the barrier from there is that much higher.", "HSE06": 0.44, "HISS": 0.56, "r²SCAN": 0.37}, {"member": "a proton on an anion", "note": "The step is In–H + H on an anion → bare In + H₂, in a cell of charge +1. In r²SCAN the start lies under 0.03 eV below the top, and so is hardly a minimum.", "HSE06": 0.08, "HISS": 0.12, "r²SCAN": 0.02}], "agreement": {"margin": 0.05, "all methods": {"on_each_member's_sign": {"agree": 1, "disagree": 0, "too_close_to_tell": 1}, "on_each_pair's_order": {"agree": 1, "disagree": 0}}, "HISS against HSE06": {"on_each_member's_sign": {"agree": 2, "disagree": 0}, "on_each_pair's_order": {"agree": 1, "disagree": 0}, "mean_difference": 0.08, "mean_absolute_difference_as_percent_of_the_mean_size": 30.8, "mean_absolute_difference_in_changes_between_members_as_percent_of_their_mean_size": 22.2}, "r²SCAN against HSE06": {"on_each_member's_sign": {"agree": 1, "disagree": 0, "too_close_to_tell": 1}, "on_each_pair's_order": {"agree": 1, "disagree": 0}, "mean_difference": -0.065, "mean_absolute_difference_as_percent_of_the_mean_size": 25.0, "mean_absolute_difference_in_changes_between_members_as_percent_of_their_mean_size": 2.8}}}, {"quantity": "the reverse barrier, in eV", "methods_and_checks": ["Plane-wave PAW DFT, with waves that fade out about a cutoff of 510 eV and end at 561, the one k-point (¼, ¼, ¼) and 0.01 eV of Gaussian smearing. A learned potential proposed each route, and r²SCAN and HSE06 each relaxed its ends and its elastic band, unless a member's note says otherwise. The other hybrids are single points on HSE06's path, and the other functionals on r²SCAN's. Each member has its own lowest route, so the partner atoms can differ, as well as what the series changes. A route has a start and an end. Each is this route's own local minimum, with the reactants or the products side by side, and their lowest form can lie well under it. A site alone was relaxed once from the clean stack's structure, with no search for lower forms. Against 10 measured activation energies of H₂'s reaction with dangling bonds and of the H's loss, with zero-point terms, HSE06 was 0.35 eV off on average (16% of their size). That missed our marks, but beat predicting no change between like cases. The others' mean misses were: HISS 0.36 eV (17%), r²SCAN 0.39 eV (18%). At the Si and Ge of a channel, its barriers counted from H₂ in the gas were on average 0.33 eV too low (21%), and its energies to free an H atom 0.48 eV too high (18%). Some of the measured barriers count from H₂ dissolved in the oxide, which could move that first error by 0.1 eV (6%) either way. Those are all in Si, SiGe, SiC or SiO₂, and no other material's, passivant's or step's energy was checked. For HfO₂ on In-terminated InP(001), the HSE06 barrier for holes from InP into amorphous HfO₂, as a mean over its interfaces, is 0.15 eV (8%) under one laboratory's measurement. For HfO₂ on In-terminated InP(001), the HSE06 barrier for electrons from the valence edge of InP into amorphous HfO₂, as a mean over its interfaces, is 0.01 eV (0%) over one laboratory's measurement. "], "members": [{"member": "H in a bond of the channel, with the charge +1", "note": "The step is In–H + H in a bond of the channel → bare In + H₂, in a cell of charge +1. In HSE06 and r²SCAN H223 starts on P11 alone, and not midway in a bond. In r²SCAN another route's start, with the reactants placed otherwise, lies 0.17 eV under this one's, so the barrier from there is that much higher. In r²SCAN another route's end, with the products placed otherwise, lies 0.50 eV under this one's, so the barrier from there is that much higher.", "HSE06": 1.25, "HISS": 1.35, "r²SCAN": 1.16}, {"member": "a proton on an anion", "note": "The step is In–H + H on an anion → bare In + H₂, in a cell of charge +1. In r²SCAN the start lies under 0.03 eV below the top, and so is hardly a minimum.", "HSE06": 0.74, "HISS": 0.79, "r²SCAN": 0.79}], "agreement": {"margin": 0.05, "all methods": {"on_each_member's_sign": {"agree": 2, "disagree": 0}, "on_each_pair's_order": {"agree": 1, "disagree": 0}}, "HISS against HSE06": {"on_each_member's_sign": {"agree": 2, "disagree": 0}, "on_each_pair's_order": {"agree": 1, "disagree": 0}, "mean_difference": 0.075, "mean_absolute_difference_as_percent_of_the_mean_size": 7.5, "mean_absolute_difference_in_changes_between_members_as_percent_of_their_mean_size": 9.8}, "r²SCAN against HSE06": {"on_each_member's_sign": {"agree": 2, "disagree": 0}, "on_each_pair's_order": {"agree": 1, "disagree": 0}, "mean_difference": -0.02, "mean_absolute_difference_as_percent_of_the_mean_size": 7.0, "mean_absolute_difference_in_changes_between_members_as_percent_of_their_mean_size": 27.5}}}, {"quantity": "the reaction energy, in eV", "methods_and_checks": ["Plane-wave PAW DFT, with waves that fade out about a cutoff of 510 eV and end at 561, the one k-point (¼, ¼, ¼) and 0.01 eV of Gaussian smearing. A learned potential proposed each route, and r²SCAN and HSE06 each relaxed its ends and its elastic band, unless a member's note says otherwise. The other hybrids are single points on HSE06's path, and the other functionals on r²SCAN's. Each member has its own lowest route, so the partner atoms can differ, as well as what the series changes. A route has a start and an end. Each is this route's own local minimum, with the reactants or the products side by side, and their lowest form can lie well under it. A site alone was relaxed once from the clean stack's structure, with no search for lower forms. Against 10 measured activation energies of H₂'s reaction with dangling bonds and of the H's loss, with zero-point terms, HSE06 was 0.35 eV off on average (16% of their size). That missed our marks, but beat predicting no change between like cases. The others' mean misses were: HISS 0.36 eV (17%), r²SCAN 0.39 eV (18%). At the Si and Ge of a channel, its barriers counted from H₂ in the gas were on average 0.33 eV too low (21%), and its energies to free an H atom 0.48 eV too high (18%). Some of the measured barriers count from H₂ dissolved in the oxide, which could move that first error by 0.1 eV (6%) either way. Those are all in Si, SiGe, SiC or SiO₂, and no other material's, passivant's or step's energy was checked. For HfO₂ on In-terminated InP(001), the HSE06 barrier for holes from InP into amorphous HfO₂, as a mean over its interfaces, is 0.15 eV (8%) under one laboratory's measurement. For HfO₂ on In-terminated InP(001), the HSE06 barrier for electrons from the valence edge of InP into amorphous HfO₂, as a mean over its interfaces, is 0.01 eV (0%) over one laboratory's measurement. "], "members": [{"member": "H in a bond of the channel, with the charge +1", "note": "The step is In–H + H in a bond of the channel → bare In + H₂, in a cell of charge +1. In HSE06 and r²SCAN H223 starts on P11 alone, and not midway in a bond. In r²SCAN another route's start, with the reactants placed otherwise, lies 0.17 eV under this one's, so the barrier from there is that much higher. In r²SCAN another route's end, with the products placed otherwise, lies 0.50 eV under this one's, so the barrier from there is that much higher.", "HSE06": -0.81, "HISS": -0.79, "r²SCAN": -0.79}, {"member": "a proton on an anion", "note": "The step is In–H + H on an anion → bare In + H₂, in a cell of charge +1. In r²SCAN the start lies under 0.03 eV below the top, and so is hardly a minimum.", "HSE06": -0.66, "HISS": -0.67, "r²SCAN": -0.77}], "agreement": {"margin": 0.05, "all methods": {"on_each_member's_sign": {"agree": 2, "disagree": 0}, "on_each_pair's_order": {"agree": 0, "disagree": 0, "too_close_to_tell": 1}}, "HISS against HSE06": {"on_each_member's_sign": {"agree": 2, "disagree": 0}, "on_each_pair's_order": {"agree": 1, "disagree": 0}, "mean_difference": 0.005, "mean_absolute_difference_as_percent_of_the_mean_size": 2.0, "mean_absolute_difference_in_changes_between_members_as_percent_of_their_mean_size": 20.0}, "r²SCAN against HSE06": {"on_each_member's_sign": {"agree": 2, "disagree": 0}, "on_each_pair's_order": {"agree": 0, "disagree": 0, "too_close_to_tell": 1}, "mean_difference": -0.045, "mean_absolute_difference_as_percent_of_the_mean_size": 8.8, "mean_absolute_difference_in_changes_between_members_as_percent_of_their_mean_size": 86.7}}}]}